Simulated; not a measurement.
{"formula": "C15H14O7", "space_group": "P2_1", "property": "relaxed structure and formation energy", "method": {"name": "r²SCAN+rVV10", "program": "dft", "known_error": "On molecular and organic crystals with hydrogen in our tests, none with a Hubbard U, it put 14 formation energies 0.1 eV per atom below their measured enthalpies, and made volumes 5% too small, on average. Its competing phases and elements may have used any of our builds. Put on one zero, their energies agreed within 0.13 meV per atom in nine of ten, but about one magnetic run in fifty ended in another state."}, "notes": ["The hull is built from a list of measured and predicted phases of these elements, in the same method. Most of those were relaxed by a learned potential and then loosely by DFT, which in a few left the potential's cell as it was.", "The formation energy leaves out zero-point energy, which matters with so much hydrogen.", "The cohesive energy is relative to free atoms, and not to free molecules.", "An organic compound can lie far above the hull and still keep, since its bonds change only over high barriers.", "The groups are judged by their atoms' distances, and leave out bonds to metals.", "A label such as C1 counts that element's sites, in the structure's order.", "The formation energy is relative to graphite, H₂ molecules and O₂ molecules.", "Our list of phases has no other structure of this formula, so none was compared.", "In a crystal of molecules, the gap in r²SCAN+rVV10 was typically 35 to 45% narrower than by G₀W₀ in our tests."], "structure": {"cell": {"a": 9.043, "b": 6.422, "c": 11.394, "beta": 95.44}, "sites": [["C", "2a", 0.0008, -0.019, 0.0992], ["C", "2a", 0.0488, 0.2996, 0.5383], ["C", "2a", 0.0744, 0.3047, 0.1819], ["C", "2a", 0.1675, 0.7255, 0.3707], ["C", "2a", 0.2048, 0.4383, 0.2098], ["C", "2a", 0.2393, 0.5974, 0.2857], ["C", "2a", 0.3033, 0.1637, 0.7822], ["C", "2a", 0.3423, 0.9777, 0.7121], ["C", "2a", 0.3504, 0.9068, 0.9191], ["C", "2a", 0.3581, 0.4275, 0.1678], ["C", "2a", 0.3788, 0.8067, 0.8047], ["C", "2a", 0.3988, 0.607, 0.2603], ["C", "2a", 0.4583, 0.246, 0.2121], ["C", "2a", 0.4642, 0.27, 0.347], ["C", "2a", 0.4868, 0, 0.6503], ["H", "2a", -0.0222, 0.314, 0.4561], ["H", "2a", 0.0436, 0.4259, 0.8209], ["H", "2a", 0.0759, 0.4532, 0.5746], ["H", "2a", 0.0546, 0.8559, 0.0553], ["H", "2a", 0.0901, 0.5487, 0.9585], ["H", "2a", 0.1497, 0.2144, 0.5251], ["H", "2a", 0.2487, 0.94, 0.6482], ["H", "2a", 0.3079, 0.6699, 0.7928], ["H", "2a", 0.3578, 0.2415, 0.3817], ["H", "2a", 0.3627, 0.4663, 0.075], ["H", "2a", 0.4249, 0.0955, 0.1746], ["H", "2a", 0.4353, 0.7563, 0.228], ["H", "2a", 0.4521, 0.6692, 0.6071], ["H", "2a", 0.4702, 0.0741, 0.5643], ["O", "2a", 0.0243, 0.6804, 0.3769], ["O", "2a", 0.0518, 0.8403, 0.796], ["O", "2a", 0.1157, 0.1327, 0.1272], ["O", "2a", 0.2351, 0.86, 0.4289], ["O", "2a", 0.2737, 0.3374, 0.7494], ["O", "2a", 0.3099, 0.1146, 0.9006], ["O", "2a", 0.3573, 0.835, 0.0163]], "relaxed_in": "r²SCAN+rVV10", "before_relaxation": {"source": "a measured one from the Crystallography Open Database", "space_group": "P2_1", "cell": {"a": 9.139, "b": 6.557, "c": 11.616, "beta": 94.02}, "sites": [["C", "2a", 0.003, 0, 0.1011], ["C", "2a", 0.0515, 0.3121, 0.545], ["C", "2a", 0.0779, 0.3126, 0.1883], ["C", "2a", 0.1671, 0.7279, 0.3701], ["C", "2a", 0.2069, 0.4414, 0.2151], ["C", "2a", 0.2399, 0.599, 0.287], ["C", "2a", 0.3069, 0.1635, 0.7883], ["C", "2a", 0.3456, 0.9863, 0.7154], ["C", "2a", 0.3522, 0.9036, 0.917], ["C", "2a", 0.3595, 0.4298, 0.1723], ["C", "2a", 0.3802, 0.8115, 0.8024], ["C", "2a", 0.3988, 0.6096, 0.2597], ["C", "2a", 0.458, 0.2537, 0.2173], ["C", "2a", 0.4632, 0.2853, 0.3485], ["C", "2a", 0.4888, 0.0121, 0.6533], ["H", "2a", 0.0077, 0.2898, 0.4666], ["H", "2a", 0.0398, 0.4506, 0.829], ["H", "2a", 0.0436, 0.4566, 0.5651], ["H", "2a", 0.0449, 0.8849, 0.0608], ["H", "2a", 0.0734, 0.565, 0.9497], ["H", "2a", 0.1551, 0.2723, 0.5489], ["H", "2a", 0.2617, 0.9492, 0.6593], ["H", "2a", 0.3135, 0.6928, 0.7851], ["H", "2a", 0.3661, 0.2669, 0.3799], ["H", "2a", 0.3662, 0.4642, 0.0889], ["H", "2a", 0.4266, 0.1149, 0.1898], ["H", "2a", 0.43, 0.7401, 0.2242], ["H", "2a", 0.4631, 0.6971, 0.6094], ["H", "2a", 0.4774, 0.0802, 0.5762], ["O", "2a", 0.0256, 0.6896, 0.3741], ["O", "2a", 0.045, 0.8464, 0.7883], ["O", "2a", 0.117, 0.1465, 0.1325], ["O", "2a", 0.2333, 0.8546, 0.4284], ["O", "2a", 0.2773, 0.3343, 0.7609], ["O", "2a", 0.3127, 0.1081, 0.9033], ["O", "2a", 0.3592, 0.8295, 0.0103]]}}, "values": {"formation_energy_eV_per_atom": -0.357, "energy_above_hull_meV_per_atom": 265, "cohesive_energy_eV_per_atom": 5.03, "band_gap_eV": 3.36, "gap_is_direct": true, "least_direct_gap_eV": 3.36, "density_g_per_cm3": 1.54, "volume_Å3_per_atom": 9.15, "magnetic_order": "none", "covalent_groups_of_non_metals_per_formula_unit": {"C15H14O7": 1}, "dimensions_of_bonding": 0, "is_polar": true, "nearest_neighbours_Å": {"C–H": 1.09, "C–O": 1.2, "C–C": 1.36}, "neighbours": {"C1 and C2": "3 H at 1.09 Å and 1 O at 1.44 Å", "C3 and C4": "2 O at 1.21 to 1.34 Å and 1 C at 1.47 Å", "C5 and C6": "3 C at 1.36 to 1.51 Å", "C7 and C9": "2 O (1 at 1.20 and 1 at 1.38 to 1.39 Å) and 1 C at 1.50 Å", "C8, C10, C11, C12, C13 and C15": "1 H at 1.09 Å and 3 C at 1.50 to 1.58 Å", "C14": "2 H at 1.09 Å (109° apart) and 2 C at 1.54 Å (C–C–C 96°)", "H1, H2, H3, H4, H5, H6, H7, H8, H9, H10, H11, H12, H13 and H14": "1 C at 1.09 Å", "O1, O3 and O6": "2 C at 1.34 to 1.44 Å (111 to 116° apart)", "O2, O4, O5 and O7": "1 C at 1.20 to 1.22 Å"}, "lowest_mixture_of_other_formulas": [{"formula": "H2O", "space_group": "R-3", "share_of_atoms": 0.583, "formation_energy_eV_per_atom": -1.067, "structure_is_from": "the Materials Project"}, {"formula": "C", "share_of_atoms": 0.417}], "energy_above_that_mixture_meV_per_atom": 265}, "measured": ["Measured at 173 K: a = 9.139 Å, b = 6.557 Å, c = 11.616 Å and β = 94.02° (Liu et al., Dalton transactions, 2013; COD 7023323). The relaxed volume is 5.1% smaller. In the measured cell, the relaxed fractional coordinates put every atom but H within 0.15 Å of its measured place, and every H within 0.45 Å. A measured place of H is often rough, above all where it was found with X-rays, which hardly see H and put it too near the atom that it is bonded to."], "notes_on_the_results": {"notes": ["DFT reaches this structure both by itself and after a learned potential has taken the relaxation's first steps. No distortion of lower symmetry was looked for, except any that an order of spins or orbitals brings, so the crystal may be unstable against one.", "Its volume ends 5% smaller than in the measured structure from which it began. The calculation leaves out thermal and zero-point expansion.", "The strongest bonds, judged by their lengths, form separate C₁₅H₁₄O₇ groups, and the shortest contact between those is H–O at 2.21 Å. Between atoms other than H it is C–O at 2.95 Å.", "No moments survive from a start with parallel spins.", "The band gap is direct, at a point near k = (0.5, 0.42, 0). The conduction bands are as low at a point near k = (0.39, 0.43, 0.28), to within 0.01 eV. Here k is in the reciprocal axes of the conventional cell."]}, "run_times": {"relaxation_and_ground_state": ["The learned potential PET-MAD, first guess at the structure, which DFT may not use (72 atoms): 46 s on 4 vCPUs (Intel Xeon).", "r²SCAN+rVV10 single point, 2 runs (72 atoms, 18 k-points, spin-polarised): 25 to 29 s each on 16 vCPUs (AMD EPYC).", "r²SCAN+rVV10 relaxation, 4 runs (72 atoms): from 28 s (12 k-points, 7 steps) to 47 s (18 k-points, 16 steps) on 16 vCPUs (AMD EPYC), summing to 2.3 min.", "r²SCAN+rVV10 single point with band energies, 3 runs (72 atoms, 18 k-points): from 29 s (bands at 36 k-points) to 42 s (bands at 67 k-points) on 16 vCPUs (AMD EPYC), summing to 1.8 min.", "Together these used 83 vCPU-minutes."]}}